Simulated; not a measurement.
{"formula": "Pt2Ag4Au5", "space_group": "C2/m", "property": "plasma frequency and Fermi velocity", "method": {"name": "r²SCAN", "program": "The DFT code and BoltzTraP2 26.3.1", "known_error": "In our tests on 28 metals, its plasma frequencies missed the measured ones by 13% in the median and were mostly too high, most of all in the magnets Fe and FeSn, at 1.7 and 2.6 times the measured."}, "notes": ["BoltzTraP2 interpolated the bands from 6589 irreducible k-points. The sums over the Fermi surface are at 300 K, without spin–orbit coupling. The plasma frequency is Drude's, unscreened. All electrons are taken to have one mean free path λ, which isn't calculated. Correlations that make electrons heavier are left out."], "structure": {"cell": {"a": 12.598, "b": 2.865, "c": 11.843, "beta": 119.52}, "sites": [["Pt", "4i", 0.2738, 0, 0.9146], ["Ag", "4i", 0.3633, 0, 0.5495], ["Ag", "4i", 0.4517, 0, 0.1819], ["Au", "2a", 0, 0, 0], ["Au", "4i", 0.0907, 0, 0.6346], ["Au", "4i", 0.1819, 0, 0.2669]], "relaxed_in": "r²SCAN", "starting_structure": "a calculated one from the Alexandria database"}, "values": {"plasma_frequency_eV": 6.19, "rms_fermi_velocity_1e5_m_per_s": 8.76, "resistivity_times_mean_free_path_1e-16_ohm_m2": 11.6, "lowest_plasma_frequency_eV": 5.53, "highest_plasma_frequency_eV": 6.96, "resistivity_times_mean_free_path_along_best_axis_1e-16_ohm_m2": 8.84, "resistivity_times_mean_free_path_along_worst_axis_1e-16_ohm_m2": 14.9}, "ground_state": {"method": "r²SCAN", "program": "dft", "energy_above_hull_meV_per_atom": 19, "magnetic_order": "none"}, "notes_on_the_results": {"notes": ["The plasma frequency is 6.96 eV along b, 5.98 at 12° from [101] and 5.53 at 8° from [10−1], with a root mean square of 6.19. On their own k-mesh, these sums have 0.32 states per eV and atom at the Fermi level.", "The resistivity times λ is 8.84 × 10⁻¹⁶ Ω m² along b, 12.9 at 12° from the normal to the ab plane and 14.9 at 12° from a, with a harmonic mean of 11.6."]}, "run_times": {"this_property": ["r²SCAN single point with band energies, 21 runs (11 atoms, 300 k-points): from 16 s (bands at 125 k-points) to 33 s (bands at 732 k-points) on 16 vCPUs (AMD EPYC), summing to 9.3 min.", "BoltzTraP2, band interpolation and Boltzmann transport, 4 runs (11 atoms, 9 bands): from 11 s (125 irreducible k-points) to 32 s (2,444 irreducible k-points) on 4 vCPUs (AMD EPYC), summing to 70 s.", "BoltzTraP2, band interpolation and Boltzmann transport (11 atoms, 9 bands, 6,589 irreducible k-points): 2.0 min on 32 vCPUs (AMD EPYC).", "Together these used 3.6 vCPU-hours."]}}